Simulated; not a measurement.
{"formula": "In3AsSe6", "space_group": "P-1", "property": "point defect", "of": {"defect": "Ge on As's site"}, "method": {"name": "DD-RSH-CAM supercell at one k-point, with the atoms held where r²SCAN+rVV10 left them after a search in PBEsol, and corrected for its size", "program": "VASP 6.6.1, with our DFT code for the band gap and the permittivities, and pydefect 0.10.1 for the correction", "known_error": "Seventeen donors' levels were 0.19 eV from measured ones on average, but the six deeper than 0.1 eV were 0.4 off and the worst 1.7."}, "notes": ["Charges from +1 to −1 were calculated, in a supercell of 60 atoms whose images lie 12.1 Å apart. There, at one mean-value k-point, away from Γ, VASP relaxed nine defect structures with PBEsol, and then, with r²SCAN+rVV10, the best at each charge that the defect held. A relaxation stops, often at its first step in the second functional, once it is predicted to gain under 4 meV more in the first or 8 meV in the second, and that gain is counted. One that runs out of steps may have up to 50 meV left. The size correction (after Kumagai and Oba) uses a static permittivity of 13.2 to 18.9 by axis.", "Only the nearest neighbours are listed, so longer bonds may be left out."], "caution": "The crystal's structure or ground state is in some doubt; see the notes after the results.", "structure": {"cell": {"a": 4.043, "b": 11.41, "c": 12.851, "alpha": 108.5, "beta": 92.4, "gamma": 102.27}, "sites": [["In", "2i", 0.0411, 0.1721, 0.1185], ["In", "2i", 0.2369, 0.6769, 0.2775], ["In", "2i", 0.347, 0.6409, 0.6429], ["As", "2i", 0.1261, 0.0899, 0.7663], ["Se", "2i", 0.0459, 0.192, 0.3383], ["Se", "2i", 0.2651, 0.5461, 0.4054], ["Se", "2i", 0.2572, 0.9506, 0.0939], ["Se", "2i", 0.2898, 0.3358, 0.8579], ["Se", "2i", 0.2704, 0.9144, 0.3806], ["Se", "2i", 0.3694, 0.6657, 0.8599]], "relaxed_in": "r²SCAN+rVV10", "starting_structure": "a calculated one from the Alexandria database"}, "values": {"host_band_gap_eV": 1.59, "stable_charges": [1, -1], "transition_levels": [{"charges": "+1/-1", "above_valence_band_eV": 0.95, "below_conduction_band_eV": 0.65}]}, "ground_state": {"method": "r²SCAN+rVV10", "program": "our DFT code", "energy_above_hull_meV_per_atom": 35, "magnetic_order": "none"}, "notes_on_the_results": {"notes": ["VASP then ran DD-RSH-CAM on three of the defect's structures and on the perfect cell, with the atoms held. Those are the states that were stable in r²SCAN or might become so, and the hybrid hasn't tested any other charge. The valence-band top is the perfect cell's highest level, moved by r²SCAN's step from its k-point to the true top, and the gap of 1.6 eV is DD-RSH-CAM's by our DFT code. DD-RSH-CAM's share of exact exchange falls from 100% at short range to 12% at long range, which is the inverse of the crystal's electronic permittivity, and is half way between at 0.4 Å.", "As the Fermi level rises through the gap, the defect's charge goes from +1 to −1. (+1/−1) lies 0.95 eV above the valence-band top and 0.65 eV below the conduction-band bottom. It takes more than one electron at once (negative U), and there the charge 0 lies 0.12 eV higher.", "Counting from the valence-band top, the study from r²SCAN+rVV10's energies, in HSE06's gap of 1.4 eV, has (+1/−1) at 0.63 eV. That puts (+1/−1) 0.78 eV below HSE06's conduction-band bottom.", "At a charge of −1, it has 4 Se at 2.53 to 2.97 Å, where As had 4 Se at 2.41 to 2.98 Å. At a charge of +1, it has 4 Se at 2.34 to 2.45 Å, where As had 3 Se at 2.41 to 2.60 Å, and lies 0.4 Å off the site, and one Se atom has moved 1.0 Å towards the defect's site.", "The remaining notes are on the crystal's structure and ground state.", "The crystal's relaxation moved far from the starting structure.", "The crystal's strongest bonds, judged by their lengths, formed layers before its relaxation, and now form a three-dimensional network.", "At its size, the gap in r²SCAN+rVV10 is typically 20 to 40% too narrow, by our tests, and can be under half the real one."]}, "run_times": {"this_property": ["Our DFT code, r²SCAN DFPT permittivity and Born charges with their ground state (20 atoms, 32 k-points, further k-points of its own for the field's response): 2.3 min on 16 vCPUs (AMD EPYC).", "Our DFT code, RPA@r²SCAN dielectric matrix at one q-point with its ground state (20 atoms, 2 k-points, 2,276 empty bands, 100 eV screening cutoff): 2.1 min on 16 vCPUs (AMD EPYC).", "Our DFT code, DD-RSH-CAM single point (20 atoms, 24 k-points): 12 min on 32 vCPUs (Intel Xeon).", "Our DFT code, DD-RSH-CAM's screened stand-in single point with band energies (20 atoms, 24 k-points, bands at 6 k-points): 6.3 min on 32 vCPUs (AMD EPYC).", "Our DFT code, r²SCAN single point, 2 runs (20 atoms): 23 s (20 k-points) and 40 s (90 k-points) on 4 vCPUs.", "Our DFT code, r²SCAN single point with band energies, 3 runs (20 atoms, 20 k-points): from 16 s (bands at 30 k-points) to 25 s (bands at 75 k-points) on 16 vCPUs, summing to 66 s.", "Our DFT code, r²SCAN single point with band energies, 2 runs (20 atoms): 33 s (48 k-points, bands at 4 k-points) and 1.9 min (20 k-points, bands at 61 k-points) on 4 vCPUs.", "Our DFT code, HSE06 single point with band energies (20 atoms, 24 k-points, bands at 6 k-points): 3.7 min on 32 vCPUs (AMD EPYC).", "Our DFT code, r²SCAN DFPT Γ-point phonons, permittivity and Born charges with their ground state (20 atoms, 32 k-points, further k-points of its own for the field's response): 5.3 min on 16 vCPUs (Intel Xeon).", "pydefect, finite-size charge corrections, 10 runs: 2 to 3 s each on 4 vCPUs (AMD EPYC), summing to 21 s.", "Its runs, timed or not, include those on the perfect crystal, and the semilocal search for the defect's structures."]}}